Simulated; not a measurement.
{"formula": "Li3Al2", "space_group": "R-3m", "property": "relaxed structure and ground state", "method": {"name": "PBE0", "program": "dft", "in_general": "The crystal is relaxed with density functional theory in a plane-wave PAW code, using PBE0, a hybrid functional with a quarter of exact exchange, with spin. DFT starts from a learned potential's guess (PET-MAD or PET-OMat) where that lies near the starting structure, and from the starting structure too where the guess goes far. A few collinear magnetic orders are tried wherever a moment survives, and the relaxation keeps the starting symmetry unless such an order lowers it. All this is at 0 K, for perfectly ordered crystals, without zero-point energy, spin–orbit coupling, a Hubbard U or long-range dispersion forces. Here r²SCAN relaxes each crystal first and searches its magnetic orders. PBE0 then relaxes it again on a coarser k-mesh, and its energy is corrected to the usual mesh by the change that r²SCAN shows between the two. In HSE06, where we tested it, that leaves an error of about 2 meV per atom in an insulator, and up to 20 in a metal. Where both functionals give a crystal no moments and a gap of over 0.15 eV, and r²SCAN shows that the coarser mesh displaces its structure, that is corrected in the same way."}, "notes": ["PBE0 began from r²SCAN's result, and ran on a coarser k-mesh. Its energy is corrected to the usual mesh by the change that r²SCAN shows between the two, which in a metal leaves it uncertain by 5 to 20 meV per atom."], "values": {"volume_Å3_per_atom": 16.05, "density_g_per_cm3": 1.55, "formation_energy_eV_per_atom": -0.222, "band_gap_eV": 0.0, "magnetic_order": "none"}, "structure": {"cell": {"a": 4.43, "c": 14.171}, "sites": [["Li", "3a", 0, 0, 0], ["Li", "6c", 0, 0, 0.4038], ["Al", "6c", 0, 0, 0.1962]], "relaxed_in": "PBE0", "starting_structure": "a calculated one from the Materials Project", "before_relaxation": {"space_group": "R-3m", "cell": {"a": 4.434, "c": 14.119}, "sites": [["Li", "3a", 0, 0, 0], ["Li", "6c", 0, 0, 0.4022], ["Al", "6c", 0, 0, 0.1964]]}}, "notes_on_the_results": {"notes": ["Relaxed Li₃Al₂: space group R-3m, 5 atoms in the primitive cell, 16.05 Å³ per atom, 1.55 g/cm³", "Neighbours: Li1 has 6 Li at 2.75 Å and 8 Al (2 at 2.78 and 6 at 3.21 Å). Li2 has 7 Al (3 at 2.73, 1 at 2.94 and 3 at 3.12 Å) and 7 Li (1 at 2.73, 3 at 2.75 and 3 at 3.24 Å). Al has 3 Al at 2.69 Å and 11 Li at 2.73 to 3.21 Å.", "Formation energy: −0.222 eV per atom, from bcc Li (space group Im-3m) and fcc Al (space group Fm-3m).", "Magnetism: no moments.", "r²SCAN had relaxed the crystal to 16.18 Å³ per atom.", "Band gap (PBE0): none, so it is a metal."]}, "run_times": {"this_calculation": ["r²SCAN single point, 6 runs (5 atoms): from 3 s (100 k-points, spin-polarised) to 6 s (11×11×11 k-mesh) on 4 vCPUs, summing to 23 s.", "r²SCAN relaxation (5 atoms, 675 k-points, 5 steps): 5 s on 4 vCPUs (AMD EPYC).", "r²SCAN relaxation (5 atoms, 11×11×11 k-mesh, 4 steps): 6 s on 16 vCPUs (AMD EPYC).", "PBE0 relaxation (5 atoms, 196 k-points, 4 steps): 36 s on 16 vCPUs (AMD EPYC).", "Together these used 13 vCPU-minutes."]}}